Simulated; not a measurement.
{"material": "amorphous Hf₀.₉P₀.₁O₂.₀₅ on 3C-SiC", "family": "amorphous insulators on silicon, germanium and other cubic channels", "design": {"channel": "3C-SiC", "host": "Hf", "guest": "P", "share": 0.1, "nitrogen": 0}, "what": "band alignment of amorphous Hf₀.₉P₀.₁O₂.₀₅ and 3C-SiC(001), as the mean of 10 stacks", "method": "A stack is periodic, with two abrupt interfaces on 3C-SiC(001), and has no native oxide, interlayer, hydrogen or fixed charge. Both of the channel's faces end in Si. The insulator has just enough extra anions to take the electrons of the faces' cut bonds. The insulator was melted and quenched between the faces by the learned potential PET-MAD, with every mass set to 25 u, under restraints that keep the channel whole, its back bonds free of anions, the anions apart and the film unpolarised. Then r²SCAN relaxed it for up to about eight steps at one k-point, with the channel's inner planes held, and lined up the two sides by the potentials at their atoms. The insulator's edges are medians over 6 cells of the glass alone, which PET-MAD quenched and r²SCAN relaxed. They are from PBE0 with 1/ε∞ of exact exchange, in one snapshot of PET-MAD's zero-point and 300 K vibrations. The channel's edges are HSE06's at r²SCAN's lattice, with the valence edge raised as spin–orbit coupling raises r²SCAN's. The code is our DFT code, but for the channel's lattice and spin–orbit shift and the glass's ε∞, which are VASP's. The optical permittivity is from r²SCAN in VASP.", "check_against_measurements": {"summary": "This method failed its check, against internal photoemission from one group on 12 channels and photoemission from seven groups on silicon. Between channels, a change in the insulator's conduction edge over the channel's valence edge was 0.68 eV off (root mean square), where 0.5 was allowed and predicting no change gives 0.70. A change of insulator was 0.69 eV off for electrons, against 0.64, and 0.87 for holes, against 0.92. Without silica, both were about twice as far off as predicting no change. Against internal photoemission, the conduction edges of insulators other than silica lay 0.5 eV too low on silicon, on average, and 0.5 eV too high on germanium. Barriers for holes were 0.7 eV too high on average, and Al₂O₃'s and HfO₂'s on silicon 0.9 to 2.3 eV too high. Nine of the alloy channels weren't compared, SiGe among them. The channel's gap, which the barrier for electrons subtracts, is unchecked, as are the density, the permittivity and the bonds.", "properties": {}}, "caveats": ["The potential feels no long-range field, and it sets where the ions near the interface end up, and so the interface's dipole. Melting eight pairs again in r²SCAN moved their mean barriers by up to 0.7 eV, and the standard errors leave that out.", "A stack has a gap if r²SCAN gives it over 0.3 eV at its one k-point. The others are averaged in, and the mean is unsound if they are the majority.", "By our own rule, a cell is partly crystallised if its cations' strongest Bragg peak is over half a perfect crystal's. Glassy ones have 0.15 to 0.4 of it, and some lie between.", "The hybrid's gaps of these glasses can miss those of real films by about 2 eV either way. Silica's is 9.9 eV against a measured 8.9 (Afanas'ev and Stesmans, 2000)."], "percent_of_stacks_with_a_gap": 100.0, "channel_gap_ev": 2.221, "values": {"electron_barrier_ev": 2.408, "hole_barrier_ev": 1.769, "insulator_gap_ev": 6.398, "density_g_cm3": 7.89, "optical_permittivity": 3.759}, "standard_errors_of_sampling": {"electron_barrier_ev": 0.11, "hole_barrier_ev": 0.105, "insulator_gap_ev": 0.081, "density_g_cm3": 0.08, "optical_permittivity": 0.035}, "standard_deviation_between_stacks_ev": 0.3, "with_the_glass_edges_from": {"r2scan": {"electron_barrier_ev": 1.717, "hole_barrier_ev": 0.734}, "hse06": {"electron_barrier_ev": 2.107, "hole_barrier_ev": 1.438}, "dielectric_dependent_pbe0_at_rest": {"electron_barrier_ev": 2.539, "hole_barrier_ev": 1.936}}, "partly_crystallised_but_counted_with_the_rest": {"stacks": "2 of 10", "cells_of_the_glass": "0 of 6"}, "definitions": "The barrier for holes is the channel's valence edge less the insulator's, and that for electrons is the insulator's conduction edge less the channel's. By our own rule, the glass's valence edge passes over one filled level for every 20 anions, which in oxides usually puts it 0.2 to 0.7 eV under the highest, and with nitrogen can put it further. Its conduction edge passes over up to as many empty levels that are spread over fewer than ten atoms.", "run_times": ["r²SCAN and HSE06 on the channel's crystal in our DFT code (8 atoms): 9 s on 16 vCPUs (AMD EPYC).", "melt, quench and vibrations of the glass with PET-MAD, 6 runs (110 atoms): 2,249 to 2,726 s each on 4 vCPUs (AMD EPYC).", "r²SCAN relaxation of the glass in our DFT code, 6 runs (110 atoms): 255 to 842 s each on 16 vCPUs (AMD EPYC).", "levels of the glass in our DFT code, once with HSE06 and twice with dielectric-dependent PBE0, 6 runs (110 atoms): 584 to 987 s each on 16 vCPUs (AMD EPYC, Intel Xeon).", "melt and quench of the insulator on the channel with PET-MAD, 10 runs (226 atoms): 1,140 to 4,640 s each on 16 vCPUs (AMD EPYC).", "r²SCAN relaxation of the stack in our DFT code, 10 runs (226 atoms): 101 to 424 s each on 16 vCPUs (AMD EPYC, Intel Xeon)."]}